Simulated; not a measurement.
{"formula": "TaCr2B6", "space_group": "P6/mmm", "property": "optical response and colour of a metal", "method": {"name": "r²SCAN", "program": "dft", "known_error": "In our tests on 21 metals, its reflectance near 633 nm missed the measured one by 4 percentage points in the median, but by 19 to 28 in copper, TiN and AuAl₂, and in an earlier test by 38 in VN."}, "notes": ["The spectrum is that of independent particles, without local fields or spin–orbit coupling. The free electrons' damping isn't calculated, but taken as 0.1 eV. The transitions between bands are smeared by 0.1 eV, and their lifetimes, which would smooth peaks and dips, are left out.", "A reflectance is a flat surface's at normal incidence, and the colour is that of its mirror reflection in daylight. They and ε are means over polarisations. The film is free-standing and has that mean ε, and the sunlight is AM1.5G. The sphere is far smaller than the wavelength, and a value for a range is a mean over photon energy.", "These are the figures of the magnetic order that is given, and can change much with that order. The plasma energy and colour can be far off if the moments are false.", "The lowest plasmon is taken as the first energy at which ε₁ rises through zero with an ε₂ under 2, or under 5 if that zero is sharp. The strongest peak of energy loss can lie far higher. Over 8 eV ε₁ often grazes zero, so the plasmon can be many eV wide, and another zero could have counted. Its energy hasn't been tested against measurement.", "The remaining notes are on the crystal's structure and ground state.", "r²SCAN puts the magnetic metals Cr, Fe and Co too low in energy beside many of their compounds, so one that has been made can seem unstable, most of all where that element is among its competing phases.", "r²SCAN can give a metal moments that are too large, or that the real one lacks, and can choose the wrong order."], "values": {"unscreened_plasma_energy_of_free_electrons_eV": 3.74, "least_unscreened_plasma_energy_over_polarisations_eV": 3.05, "polarisation_of_plasmon_and_onset": "along c", "lowest_plasmon_eV": 23.08, "interband_onset_eV": null, "reflectance_percent": {"450 nm": 48, "550 nm": 48, "633 nm": 57, "650 nm": 60}, "permittivity_at_633_nm": {"ε1": -4.8, "ε2": 17}, "interband_ε2": {"0.5 eV": 33, "0.75 eV": 46, "1 eV": 39, "1.25 eV": 39, "1.5 eV": 43, "2 eV": 16, "3 eV": 14, "5 eV": 10}, "plasmonic_quality_−ε1/ε2_at_633_nm": 0.28, "colour_CIELAB": {"L*": 76, "a*": 3, "b*": 2, "C*": 3}, "sunlight_absorbed_by_an_opaque_piece_percent": 42, "daylight_through_a_10_nm_film_percent": 27, "width_of_hyperbolic_range_eV": 0.0, "absorption_of_a_small_sphere_in_water_um2_per_um3": {"400 to 700 nm": 15, "700 to 1350 nm": 3.6}, "mean_interband_ε2_from_800_to_2500_nm": 41}, "structure": {"cell": {"a": 5.214, "c": 3.198}, "sites": [["Ta", "1a", 0, 0, 0], ["Cr", "2c", "1/3", "2/3", 0], ["B", "6k", 0.3374, 0, 0.5]], "relaxed_in": "r²SCAN", "starting_structure": "a calculated one from the Alexandria database"}, "ground_state": {"method": "r²SCAN", "program": "dft", "energy_above_hull_meV_per_atom": 22, "magnetic_order": "antiferromagnetic"}, "notes_on_the_results": {"notes": ["The free electrons' plasma energy is 3.74 eV (3.0 across c and 4.8 along c). The plasmon is given for light polarised along c, where the crystal conducts best. That polarisation's ε₁ first rises through zero at 0.61 eV, but with an ε₂ of 39 that is too damped to count as a plasmon. The lowest zero that is sharp, or has little loss, is the plasmon at 23.08 eV.", "Up to 8 eV, the mean ε₂ of the transitions between bands has local peaks of 47 at 0.8 eV and 45 at 1.4 eV. For light polarised along c, the ε₂ of the transitions between bands is already over 1 at 0.3 eV, the lowest energy that is looked at, so no onset is given. A clear window, in which it stays under 1 just above the plasmon, is looked for only where the plasmon lies under 5 eV.", "At 633 nm, depending on the polarisation, it reflects 55% across c and 60% along c, a contrast of 5 points.", "Between 0.5 and 5 eV, a small sphere of it in water absorbs with its most prominent peak at 2.06 eV, where its cross-section for each volume is 15 μm² per μm³ and ε is −0.75 + 12i for the polarisation that absorbs most. By 5 eV that cross-section has risen further, to 38. The sphere's plasmon needs ε₁ near −3.5 and a small ε₂.", "From 2.09 eV to 3.97 eV, ε₁ is negative for one polarisation and positive for another, and that is the widest of several such stretches. But to count as hyperbolic it has to be larger in size than ε₂ in both, and no such range is 0.05 eV wide. Within that stretch it comes nearest at 3.16 eV, where ε is 4.5 + 12i across c and −4.0 + 13i along c."]}, "run_times": {"this_property": ["r²SCAN single point with independent-particle optics (9 atoms, 1,600 k-points, 74 bands, k·p interpolation between the k-points, spin-polarised): 2.0 min on 4 vCPUs (Intel Xeon)."]}}